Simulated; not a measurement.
{"formula": "MgPdSi", "space_group": "P2_1/c", "property": "surface energy and work function", "of": {"face": "(0 0 1)", "terminations": ["Mg, with Si at 0.58 Å beneath it as cut", "Pd, with Pd at 0.66 Å beneath it as cut"]}, "method": {"name": "r²SCAN on a slab", "program": "dft", "known_error": "In our r²SCAN tests, work functions were 0.2 eV too low on average and up to 0.7 (37 faces of 16 crystals), and five elements' mean surface energies within 21% of measurement; compounds' are untested."}, "notes": ["The surface stress is rough: in our test on one face of a metal, it went from 0.8 to 1.9 N/m with the mesh and the thickness.", "The cut breaks 20.6 Mg–Pd (2.89 to 3.09 Å), 13.7 Mg–Si (2.86 to 2.94 Å), 10.3 Pd–Si (2.35 to 2.43 Å) and 3.4 Pd–Pd (2.93 Å) bonds per nm², for the two new faces together.", "The slab's two sides differ, so its energy and stress are their means, and any pair of numbers is in the order of the terminations.", "The slab is bare and stoichiometric. A learned potential (PET-OMat) chose its cut and starting positions, from which r²SCAN relaxed it, with its middle held. A reconstruction may have been missed, and no other thickness was tried."], "caution": "Some of these results are doubtful; see the notes after them.", "values": {"mean_surface_energy_J_per_m2": 1.37, "work_function_eV": [3.78, 4.39], "mean_tensile_surface_stress_averaged_over_directions_N_per_m": 1.2, "outer_atoms_move_out_from_slab_middle_A": [{"Mg": -0.35}, {"Pd": -0.82}]}, "structure": {"cell": {"a": 5.57, "b": 5.237, "c": 7.414, "beta": 114.52}, "sites": [["Mg", "4e", 0.2052, 0.1156, 0.3838], ["Pd", "4e", 0.3882, 0.6055, 0.299], ["Si", "4e", 0.1926, 0.6135, 0.5294]], "relaxed_in": "r²SCAN", "starting_structure": "a guess, made by putting other elements into another crystal's structure, and relaxing or resizing it with learned potentials", "slab": {"atoms": 24, "thickness_A": 13.5, "surface_cell": {"a": 5.24, "b": 5.57, "gamma": 90.0}}}, "ground_state": {"method": "r²SCAN", "program": "dft", "energy_above_hull_meV_per_atom": 17, "magnetic_order": "none"}, "notes_on_the_results": {"notes": ["Relaxing forms new Pd–Si bonds of 2.42 Å in place of severed ones.", "It moves Pd atoms by up to 1.4 Å, so the values are of a face that has rearranged, and may no longer end as it was cut.", "Another cut of this face gives 1.39 J/m², as the mean of its two sides.", "Another cut of this face gives 1.44 J/m²."]}, "run_times": {"this_property": ["The learned potential PET-OMat, first guess at the structure, which DFT may not use (12 atoms): 11 s on 4 vCPUs (AMD EPYC).", "The learned potential PET-OMat, screening and relaxations of candidate slabs, 3 runs (at most 112 atoms): from 70 s (1 face) to 6.9 min (16 faces) on 16 vCPUs (AMD EPYC), summing to 9.3 min.", "r²SCAN relaxation in a fixed cell, 6 runs (cell with vacuum): from 25 s (36 atoms, 35 k-points, 4 steps) to 1.9 min (48 atoms, 28 k-points, 4 steps) on 16 vCPUs, summing to 7.0 min.", "r²SCAN single point, 10 runs: from 35 s (24 atoms, 600 k-points) to 3.1 min (48 atoms, 60 k-points, cell with vacuum) on 16 vCPUs, summing to 12 min.", "Together these used 7.5 vCPU-hours.", "These runs were for 6 cuts of its faces together."]}}